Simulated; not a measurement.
{"series": "Knocking Cl, kicked with any ligands of its own, off bare TiN(100), along the normal, after a modification (added Cl)", "what_changes": "the coverage, and with it the site", "about": "These values are gathered from the members' own records, and the series may have further members that aren't given here. A pair of members is compared in the methods that have both. The methods disagree on it if two put it in opposite orders, each by more than any stated margin, and it's otherwise too close to tell if one is within that margin. Signs are counted likewise. A percentage is null where the mean size is within the margin. Agreement between methods doesn't show that they're right.", "quantities": [{"quantity": "the least kick that takes it off, in eV", "methods_and_checks": ["Molecular dynamics in r²SCAN in VASP, on few k-points, with each threshold found to within 3%. Where surfaces are compared, each has one site, chosen for its few bonds to the host, and beside a foreign atom if any is. It needn't be the easiest site. A group's atoms all get the same velocity, and the threshold for a recoil of just one of them could be quite different. A sample was searched again in other functionals. Three thresholds in r²SCAN were checked against electron-beam damage. A threshold's largest part is the energy to free an atom, which was checked by 24 elements' cohesive energies, without zero-point or spin–orbit terms. In r²SCAN those are a mean of 0.36 eV (6%) off, and the differences between elements 0.51 eV (25%), of which 94% have the right sign. The three thresholds meet the marks that were set beforehand, and those differences miss theirs, of 20%. Neither check has a surface of this sort, so it's unchecked."], "members": [{"member": "1 in the cell, or 1.4 per nm²: Cl from atom 64, with 1 bond to Ti", "note": "Its own record lists doubts.", "r²SCAN": 4.34}, {"member": "2 in the cell, or 2.8 per nm²: Cl from atom 48, with 1 bond to Ti", "note": "Its own record lists doubts.", "r²SCAN": 4.21}, {"member": "4 in the cell, or 5.6 per nm²: Cl from atom 64, with 1 bond to Ti", "note": "Its own record lists doubts.", "r²SCAN": 4.22}, {"member": "6 in the cell, or 8.4 per nm²: Cl from atom 68, with 1 bond to Ti", "r²SCAN": 3.65}, {"member": "8 in the cell, or 11.2 per nm²: Cl from atom 69, with 1 bond to Ti", "note": "Its own record lists doubts.", "r²SCAN": 3.3}, {"member": "12 in the cell, or 16.8 per nm²: Cl from atom 67, with 1 bond to Ti", "note": "The search stopped early, as it reached its limit of trials. Every kick that was tried took the Cl off, down to 0.4978 eV. Its own record lists doubts."}]}, {"quantity": "the frozen removal energy, in eV", "methods_and_checks": ["In VASP, on few k-points. The energy to take the kicked atoms far away with every atom frozen, theirs and the slab's, as single points on the r²SCAN structure. The slab and the free atoms are each neutral, and each the lowest that a few starting spins led to. The other methods start from r²SCAN's electronic states, and only rVV10 has long-range dispersion. Nothing relaxes, so it's more than a desorption energy. It can't be measured."], "members": [{"member": "1 in the cell, or 1.4 per nm²: Cl from atom 64, with 1 bond to Ti", "note": "Its own record lists doubts.", "r²SCAN": 4.53, "r²SCAN+rVV10": 4.63, "PBEsol": 4.52, "RPBE": 4.12}, {"member": "2 in the cell, or 2.8 per nm²: Cl from atom 48, with 1 bond to Ti", "note": "Its own record lists doubts.", "r²SCAN": 4.34, "r²SCAN+rVV10": 4.5, "PBEsol": 4.39, "RPBE": 3.97}, {"member": "4 in the cell, or 5.6 per nm²: Cl from atom 64, with 1 bond to Ti", "note": "Its own record lists doubts.", "r²SCAN": 4.24, "r²SCAN+rVV10": 4.4, "PBEsol": 4.27, "RPBE": 3.77}, {"member": "6 in the cell, or 8.4 per nm²: Cl from atom 68, with 1 bond to Ti", "r²SCAN": 3.58, "r²SCAN+rVV10": 3.79, "PBEsol": 3.75, "RPBE": 2.96}, {"member": "8 in the cell, or 11.2 per nm²: Cl from atom 69, with 1 bond to Ti", "note": "Its own record lists doubts.", "r²SCAN": 3.5, "r²SCAN+rVV10": 3.61, "PBEsol": 3.65, "RPBE": 3.11}, {"member": "12 in the cell, or 16.8 per nm²: Cl from atom 67, with 1 bond to Ti", "note": "Its own record lists doubts.", "r²SCAN": 4.03, "r²SCAN+rVV10": 4.21, "PBEsol": 4.21, "RPBE": 3.57}], "agreement": {"margin": 0.1, "all methods": {"on_each_member's_sign": {"agree": 6, "disagree": 0}, "on_each_pair's_order": {"agree": 12, "disagree": 1, "too_close_to_tell": 2}}, "r²SCAN+rVV10 against r²SCAN": {"on_each_member's_sign": {"agree": 6, "disagree": 0}, "on_each_pair's_order": {"agree": 13, "disagree": 0, "too_close_to_tell": 2}, "mean_difference": 0.153, "mean_absolute_difference_as_percent_of_the_mean_size": 3.8, "mean_absolute_difference_in_changes_between_members_as_percent_of_their_mean_size": 9.9}, "PBEsol against r²SCAN": {"on_each_member's_sign": {"agree": 6, "disagree": 0}, "on_each_pair's_order": {"agree": 12, "disagree": 0, "too_close_to_tell": 3}, "mean_difference": 0.095, "mean_absolute_difference_as_percent_of_the_mean_size": 2.4, "mean_absolute_difference_in_changes_between_members_as_percent_of_their_mean_size": 19.2}, "RPBE against r²SCAN": {"on_each_member's_sign": {"agree": 6, "disagree": 0}, "on_each_pair's_order": {"agree": 13, "disagree": 0, "too_close_to_tell": 2}, "mean_difference": -0.453, "mean_absolute_difference_as_percent_of_the_mean_size": 11.2, "mean_absolute_difference_in_changes_between_members_as_percent_of_their_mean_size": 20.2}}}]}